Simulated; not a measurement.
{"formula": "Ho2Cu(SO4)2(TeO3)2", "space_group": "P-1", "property": "phonon spectrum", "method": {"name": "harmonic phonons by finite displacements in r²SCAN", "program": "Our DFT code for the forces and phonopy 4.13 for the interpolation, with our own scripts for the force constants and sums", "known_error": "In our tests of r²SCAN on magnetic insulators, mostly with a U, the highest optical frequency at Γ, without any longitudinal shift, was typically 1% from the measured one and at worst 35% (17 crystals), and the entropy, which lacks the spins' part, up to 22% too low (4)."}, "notes": ["The force constants are from frozen waves at 8 distinct wavevectors, on a superlattice that is at least 10 Å across.", "The LO–TO splitting is from Born charges and ε∞ found by perturbation theory in our DFT code with PBEsol+U, on the crystal as relaxed in PBEsol+U, with a U of 7 eV on Cu, so the longitudinal modes and the highest frequency are less sure than the rest.", "The optical frequencies at Γ are without the shift of the longitudinal modes.", "The sums over the modes are given whether or not the crystal survives to each temperature, and leave out anharmonicity, thermal expansion and the spins' part.", "The sums also lack the part of the 4f electrons that are held in the core.", "An instability between the calculated wavevectors could be missed, as could a weak one to a uniform strain.", "The Debye temperature is that of a Debye spectrum with the same mean frequency, and can lie far from the usual one, which rests on the sound waves.", "The dispersion's lines are in the reciprocal axes of the conventional cell, and run from Γ up to the wave that doubles the primitive cell. A point with * is interpolated, which is least sure for the lowest branches, and can make a real mode imaginary. At ζ = 0 the longitudinal modes have their shift for that direction.", "Wavevectors q are in the reciprocal axes of the conventional cell.", "Our tests of these vibrations against measurement had no crystal with a partly filled 4f shell in the core.", "The values leave out spin–orbit coupling.", "The remaining notes are on the crystal's structure and ground state.", "Ho is calculated as trivalent, with its 4f electrons held in the core, so their moment and levels are left out. Its PAW file is pslibrary's, regenerated with an added f projector that was set by agreement with VASP.", "The ground state's values with spin–orbit coupling are our DFT code's without it, plus the changes that VASP finds in r²SCAN, since our DFT code can't add it with our PAW files that hold 4f electrons in the core.", "r²SCAN can choose the wrong magnetic order, or give one to a crystal that really has none."], "caution": "The crystal's structure or ground state is in some doubt; see the notes after the results.", "structure": {"cell": {"a": 5.149, "b": 7.81, "c": 8.092, "alpha": 62.42, "beta": 74.06, "gamma": 85.23}, "sites": [["Ho", "2i", 0.0658, 0.2504, 0.5209], ["Cu", "1a", 0, 0, 0], ["Te", "2i", 0.4929, 0.7266, 0.1539], ["S", "2i", 0.2576, 0.7463, 0.7497], ["O", "2i", 0.1484, 0.584, 0.7374], ["O", "2i", 0.1423, 0.7427, 0.9374], ["O", "2i", 0.1761, 0.9219, 0.5929], ["O", "2i", 0.2521, 0.5586, 0.3896], ["O", "2i", 0.252, 0.9275, 0.158], ["O", "2i", 0.2708, 0.187, 0.7547], ["O", "2i", 0.4457, 0.26, 0.288]], "relaxed_in": "r²SCAN", "starting_structure": "a measured one from the Crystallography Open Database"}, "values": {"has_imaginary_modes": false, "highest_frequency_cm-1": 1247, "optical_frequencies_at_gamma_cm-1": [75, 92, 95, 101, 106, 117, 125, 132, 137, 138, 152, 160, 165, 168, 173, 179, 187, 191, 192, 198, 208, 212, 214, 229, 230, 254, 271, 285, 317, 330, 371, 395, 398, 429, 435, 443, 461, 492, 497, 497, 577, 592, 598, 598, 612, 624, 659, 660, 691, 703, 750, 768, 992, 1009, 1053, 1083, 1116, 1124, 1179, 1188], "highest_longitudinal_frequency_at_gamma_cm-1": 1247, "frequencies_at_zone_boundary_cm-1": {"q = (0, 1/2, 0)": [39, 52, 59, 68, 90, 94, 97, 106, 121, 124, 135, 137, 140, 153, 162, 164, 171, 173, 176, 180, 195, 196, 206, 209, 213, 216, 218, 227, 260, 274, 289, 332, 344, 361, 406, 415, 419, 431, 434, 482, 487, 498, 498, 586, 588, 597, 603, 624, 635, 660, 665, 701, 716, 747, 771, 999, 1007, 1082, 1089, 1118, 1126, 1167, 1205], "q = (0, 1/2, 1/2)": [39, 53, 57, 80, 87, 97, 97, 113, 116, 127, 136, 139, 144, 147, 149, 161, 165, 165, 178, 185, 192, 192, 198, 215, 216, 224, 230, 238, 254, 278, 284, 324, 334, 368, 395, 403, 430, 436, 442, 457, 492, 494, 521, 577, 592, 598, 608, 615, 626, 661, 669, 693, 704, 767, 768, 993, 1009, 1057, 1085, 1117, 1124, 1179, 1245], "q = (0, 0, 1/2)": [53, 59, 65, 73, 75, 94, 102, 115, 117, 123, 129, 138, 142, 143, 155, 161, 166, 172, 176, 180, 187, 193, 206, 207, 221, 225, 227, 238, 262, 275, 292, 330, 332, 362, 412, 414, 418, 432, 433, 483, 490, 491, 500, 586, 587, 595, 599, 627, 636, 662, 666, 696, 707, 755, 777, 1000, 1007, 1068, 1082, 1115, 1126, 1183, 1217], "q = (1/2, 1/2, 1/2)": [59, 70, 75, 83, 92, 99, 101, 112, 125, 127, 133, 137, 137, 147, 152, 164, 166, 169, 171, 185, 187, 207, 209, 216, 220, 222, 223, 247, 259, 273, 290, 291, 335, 357, 410, 418, 418, 436, 455, 461, 478, 496, 515, 585, 590, 595, 597, 636, 648, 661, 662, 674, 741, 755, 755, 995, 1005, 1053, 1081, 1145, 1166, 1174, 1181], "q = (1/2, 0, 0)": [64, 71, 75, 86, 99, 105, 110, 113, 124, 126, 128, 130, 132, 151, 152, 160, 163, 172, 181, 182, 195, 196, 207, 214, 215, 225, 228, 246, 255, 271, 289, 300, 332, 358, 407, 414, 418, 437, 459, 461, 478, 497, 511, 587, 590, 598, 598, 636, 652, 663, 663, 675, 736, 757, 758, 996, 1005, 1053, 1080, 1140, 1167, 1176, 1182], "q = (1/2, 0, 1/2)": [68, 73, 75, 83, 87, 93, 101, 109, 115, 118, 131, 132, 144, 147, 159, 163, 165, 172, 174, 180, 193, 201, 204, 214, 222, 224, 234, 252, 261, 271, 286, 292, 334, 385, 392, 402, 426, 433, 457, 459, 487, 494, 514, 581, 593, 595, 601, 635, 638, 655, 664, 702, 731, 746, 762, 997, 1003, 1054, 1074, 1143, 1166, 1171, 1192], "q = (1/2, 1/2, 0)": [73, 77, 79, 82, 99, 102, 104, 105, 112, 121, 132, 133, 135, 149, 155, 167, 167, 169, 180, 180, 190, 200, 206, 207, 222, 226, 227, 251, 262, 270, 291, 292, 334, 380, 391, 405, 430, 431, 460, 465, 482, 499, 503, 581, 592, 595, 597, 635, 638, 657, 668, 699, 730, 750, 758, 997, 1003, 1055, 1074, 1148, 1168, 1169, 1183]}, "dispersion_cm-1": {"(ζ, 0, 0)": {"ζ = 0": [0, 0, 0, 75, 92, 95, 101, 106, 117, 125, 132, 137, 144, 152, 160, 168, 173, 176, 179, 187, 192, 192, 198, 208, 214, 223, 230, 234, 260, 271, 307, 320, 330, 371, 396, 399, 429, 435, 461, 461, 495, 497, 506, 578, 592, 598, 599, 620, 624, 660, 668, 703, 730, 750, 768, 992, 1009, 1053, 1083, 1116, 1161, 1179, 1194], "ζ = 1/4*": [40, 45, 64, 83, 93, 98, 105, 112, 123, 125, 129, 136, 140, 141, 157, 164, 171, 173, 175, 181, 194, 197, 201, 211, 215, 220, 231, 247, 267, 273, 286, 306, 335, 367, 401, 404, 425, 436, 458, 465, 484, 496, 511, 582, 592, 597, 600, 626, 635, 662, 665, 692, 736, 748, 766, 994, 1007, 1052, 1082, 1127, 1168, 1174, 1188], "ζ = 1/2": [64, 71, 75, 86, 99, 105, 110, 113, 124, 126, 128, 130, 132, 151, 152, 160, 163, 172, 181, 182, 195, 196, 207, 214, 215, 225, 228, 246, 255, 271, 289, 300, 332, 358, 407, 414, 418, 437, 459, 461, 478, 497, 511, 587, 590, 598, 598, 636, 652, 663, 663, 675, 736, 757, 758, 996, 1005, 1053, 1080, 1140, 1167, 1176, 1182]}, "(0, ζ, 0)": {"ζ = 0": [0, 0, 0, 75, 92, 95, 102, 106, 117, 132, 134, 137, 141, 152, 160, 165, 168, 173, 182, 190, 192, 198, 201, 210, 214, 216, 230, 232, 255, 271, 291, 330, 349, 371, 398, 404, 429, 435, 443, 461, 492, 497, 501, 579, 592, 598, 603, 624, 635, 660, 663, 703, 716, 751, 768, 997, 1009, 1083, 1088, 1116, 1124, 1179, 1194], "ζ = 1/4*": [25, 32, 50, 72, 81, 91, 101, 114, 122, 125, 130, 138, 143, 154, 160, 165, 167, 171, 180, 186, 192, 200, 204, 208, 213, 214, 226, 229, 257, 274, 290, 331, 347, 365, 403, 408, 424, 433, 438, 471, 493, 494, 501, 582, 592, 596, 603, 624, 635, 660, 664, 702, 716, 748, 770, 998, 1008, 1082, 1089, 1117, 1125, 1172, 1201], "ζ = 1/2": [39, 52, 59, 68, 90, 94, 97, 106, 121, 124, 135, 137, 140, 153, 162, 164, 171, 173, 176, 180, 195, 196, 206, 209, 213, 216, 218, 227, 260, 274, 289, 332, 344, 361, 406, 415, 419, 431, 434, 482, 487, 498, 498, 586, 588, 597, 603, 624, 635, 660, 665, 701, 716, 747, 771, 999, 1007, 1082, 1089, 1118, 1126, 1167, 1205]}, "(0, 0, ζ)": {"ζ = 0": [0, 0, 0, 75, 92, 97, 102, 106, 117, 127, 132, 137, 138, 152, 165, 167, 168, 173, 184, 187, 191, 192, 198, 211, 214, 222, 230, 241, 254, 271, 294, 330, 331, 371, 398, 403, 429, 435, 447, 461, 493, 497, 505, 578, 592, 598, 599, 624, 637, 660, 661, 702, 703, 766, 768, 997, 1009, 1064, 1083, 1116, 1124, 1179, 1219], "ζ = 1/4*": [29, 36, 46, 77, 86, 92, 104, 113, 118, 123, 129, 135, 139, 151, 160, 163, 170, 173, 179, 182, 189, 194, 202, 210, 216, 225, 227, 241, 258, 273, 293, 330, 332, 365, 403, 409, 425, 434, 438, 472, 491, 497, 502, 581, 592, 596, 599, 626, 637, 660, 664, 698, 706, 759, 774, 998, 1008, 1066, 1083, 1116, 1125, 1181, 1218], "ζ = 1/2": [53, 59, 65, 73, 75, 94, 102, 115, 117, 123, 129, 138, 142, 143, 155, 161, 166, 172, 176, 180, 187, 193, 206, 207, 221, 225, 227, 238, 262, 275, 292, 330, 332, 362, 412, 414, 418, 432, 433, 483, 490, 491, 500, 586, 587, 595, 599, 627, 636, 662, 666, 696, 707, 755, 777, 1000, 1007, 1068, 1082, 1115, 1126, 1183, 1217]}}, "density_of_states": {"bin_width_cm-1": 100, "percent_of_modes": [9, 25, 15, 5, 12, 7, 9, 5, 0, 2, 5, 6, 1]}, "mean_frequency_cm-1": 425, "mean_frequency_by_element_cm-1": {"Ho": 130, "Cu": 207, "Te": 187, "S": 686, "O": 480}, "debye_temperature_of_the_mean_frequency_K": 816, "widest_gap_cm-1": 215, "branch_groups": [{"branches": 33, "range_cm-1": [0, 349], "kinetic_energy_percent": {"O": 52, "Ho": 18, "Te": 16}}, {"branches": 1, "range_cm-1": [357, 385], "kinetic_energy_percent": {"O": 93}}, {"branches": 9, "range_cm-1": [391, 528], "kinetic_energy_percent": {"O": 94}}, {"branches": 12, "range_cm-1": [577, 777], "kinetic_energy_percent": {"O": 85, "S": 11}}, {"branches": 2, "range_cm-1": [992, 1009], "kinetic_energy_percent": {"O": 97}}, {"branches": 2, "range_cm-1": [1052, 1093], "kinetic_energy_percent": {"O": 60, "S": 39}}, {"branches": 4, "range_cm-1": [1115, 1247], "kinetic_energy_percent": {"O": 57, "S": 43}}], "zero_point_energy_meV_per_atom": 79.1, "vibrational_free_energy_meV_per_atom": {"50 K": 79, "100 K": 77, "200 K": 67, "298 K": 50, "600 K": -37, "1000 K": -204}, "vibrational_entropy_J_per_K_mol_atoms": {"50 K": 1.7, "100 K": 5.8, "200 K": 13.6, "298 K": 20.0, "600 K": 34.0, "1000 K": 45.8}, "isochoric_heat_capacity_J_per_K_mol_atoms": {"50 K": 3.6, "100 K": 8.5, "200 K": 14.2, "298 K": 17.6, "600 K": 22.2, "1000 K": 23.8}, "isochoric_specific_heat_at_298_K_J_per_g_K": 0.395, "mean_on_site_force_constant_N_per_m": {"Ho": 209, "Cu": 206, "Te": 463, "S": 1233, "O": 303}, "rms_displacement_along_one_axis_at_298_K_Å": {"Ho": 0.077, "Cu": 0.084, "Te": 0.078, "S": 0.08, "O": 0.103}, "rms_displacement_along_one_axis_at_0_K_Å": {"Ho": 0.032, "Cu": 0.041, "Te": 0.033, "S": 0.041, "O": 0.06}, "rms_displacement_by_axis_at_298_K_Å": {"Ho": {"a": 0.077, "b": 0.075, "c": 0.079}, "Cu": {"a": 0.072, "b": 0.096, "c": 0.089}, "Te": {"a": 0.071, "b": 0.081, "c": 0.078}, "S": {"a": 0.083, "b": 0.077, "c": 0.078}, "O": {"a": 0.103, "b": 0.103, "c": 0.102}}}, "ground_state": {"method": "r²SCAN", "program": "our DFT code", "energy_above_hull_meV_per_atom": 0, "magnetic_order_without_4f_moments": "antiferromagnetic"}, "notes_on_the_results": {"notes": ["The zone's boundary is listed only where a wave doubles the cell. The softest mode there has 36% of its kinetic energy on Ho, 26% on O and 21% on Te. O moves furthest.", "The forces are those of its calculated antiferromagnetic order at 0 K.", "The remaining notes are on the crystal's structure and ground state.", "Without a U, the gap in r²SCAN of a compound with moments on an open d shell can be several times too narrow."]}, "run_times": {"this_property": ["Our DFT code, r²SCAN single point, 308 runs (spin-polarised): from 44 s (42 atoms, 48 k-points) to 3.2 min (84 atoms, 24 k-points) on 16 vCPUs, summing to 9.7 h.", "Our DFT code, PBEsol+U single point, 3 runs (42 atoms, spin-polarised): from 24 s (18 k-points) to 1.7 min (80 k-points) on 16 vCPUs, summing to 2.5 min.", "Our DFT code, PBEsol+U search for the lowest filling of the orbitals (42 atoms, 8 k-points, spin-polarised, light settings): 29 s on 4 vCPUs (AMD EPYC).", "Our DFT code, PBEsol+U relaxation (42 atoms, 18 k-points, spin-polarised, 10 steps): 2.7 min on 16 vCPUs (AMD EPYC).", "Our DFT code, PBEsol+U single point with band energies, 2 runs (42 atoms, 80 k-points, spin-polarised): 2.6 min (bands at 45 k-points) and 3.2 min (bands at 87 k-points) on 16 vCPUs (Intel Xeon).", "Our DFT code, PBEsol+U DFPT permittivity and Born charges with their ground state (42 atoms, 32 k-points, 32-point k-mesh for the field's response in a reduced basis, spin-polarised): 9.0 min on 32 vCPUs (AMD EPYC).", "phonopy, phonon spectrum and thermal properties from given force constants (21 atoms): 29 s on 4 vCPUs (Intel Xeon).", "phonopy, phonon density of states from given force constants (21 atoms): 11 s on 4 vCPUs (Intel Xeon).", "phonopy, phonon dispersion from given force constants (21 atoms): 2 s on 4 vCPUs (Intel Xeon).", "Together these used 163 vCPU-hours."]}}